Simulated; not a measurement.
{"formula": "Zr5PdBi3", "space_group": "P6_3/mcm", "property": "optical response and colour of a metal", "method": {"name": "r²SCAN", "program": "dft", "known_error": "In our tests on 21 metals, its reflectance near 633 nm missed the measured one by 4 percentage points in the median, but by 19 to 28 in copper, TiN and AuAl₂, and in an earlier test by 38 in VN."}, "notes": ["The spectrum is that of independent particles, without local fields or spin–orbit coupling. The free electrons' damping isn't calculated, but taken as 0.1 eV. The transitions between bands are smeared by 0.1 eV, and their lifetimes, which would smooth peaks and dips, are left out.", "A reflectance is a flat surface's at normal incidence, and the colour is that of its mirror reflection in daylight. They and ε are means over polarisations. The film is free-standing and has that mean ε, and the sunlight is AM1.5G. The sphere is far smaller than the wavelength, and a value for a range is a mean over photon energy.", "The lowest plasmon is taken as the first energy at which ε₁ rises through zero with an ε₂ under 2, or under 5 if that zero is sharp. The strongest peak of energy loss can lie far higher. Over 8 eV ε₁ often grazes zero, so the plasmon can be many eV wide, and another zero could have counted. Its energy hasn't been tested against measurement."], "structure": {"cell": {"a": 8.853, "c": 5.917}, "sites": [["Zr", "4d", "1/3", "2/3", 0], ["Zr", "6g", 0.2664, 0, 0.25], ["Pd", "2b", 0, 0, 0], ["Bi", "6g", 0.6159, 0, 0.25]], "relaxed_in": "r²SCAN", "starting_structure": "a guess, made by putting other elements into another crystal's structure, and relaxing or resizing it with learned potentials"}, "values": {"unscreened_plasma_energy_of_free_electrons_eV": 2.88, "least_unscreened_plasma_energy_over_polarisations_eV": 1.92, "polarisation_of_plasmon_and_onset": "along c", "lowest_plasmon_eV": 16.39, "interband_onset_eV": null, "reflectance_percent": {"450 nm": 45, "550 nm": 47, "633 nm": 50, "650 nm": 51}, "permittivity_at_633_nm": {"ε1": 2.1, "ε2": 18}, "interband_ε2": {"0.5 eV": 63, "0.75 eV": 43, "1 eV": 34, "1.25 eV": 25, "1.5 eV": 22, "2 eV": 18, "3 eV": 14, "5 eV": 14}, "colour_CIELAB": {"L*": 74, "a*": 2, "b*": 3, "C*": 3}, "sunlight_absorbed_by_an_opaque_piece_percent": 46, "daylight_through_a_10_nm_film_percent": 27, "width_of_hyperbolic_range_eV": 0.0, "absorption_of_a_small_sphere_in_water_um2_per_um3": {"400 to 700 nm": 14, "700 to 1350 nm": 5.3}, "mean_interband_ε2_from_800_to_2500_nm": 35}, "ground_state": {"method": "r²SCAN", "program": "dft", "energy_above_hull_meV_per_atom": 0, "magnetic_order": "none"}, "notes_on_the_results": {"notes": ["The free electrons' plasma energy is 2.88 eV (1.9 across c and 4.2 along c). The plasmon is given for light polarised along c, where the crystal conducts best. That polarisation's ε₁ first rises through zero at 1.82 eV, but with an ε₂ of 17 that is too damped to count as a plasmon. The lowest zero that is sharp, or has little loss, is the plasmon at 16.39 eV.", "For light polarised along c, the ε₂ of the transitions between bands is already over 1 at 0.3 eV, the lowest energy that is looked at, so no onset is given. A clear window, in which it stays under 1 just above the plasmon, is looked for only where the plasmon lies under 5 eV.", "At 633 nm, depending on the polarisation, it reflects 51% across c and 48% along c, a contrast of 3 points.", "The absorption of a small sphere of it in water has no strong, clear peak between 0.5 and 5 eV, but rises to 37 μm² per μm³ by 5 eV. The sphere's plasmon needs ε₁ near −3.5 and a small ε₂.", "From 0.3 eV, the lowest energy that is looked at, to 1.82 eV, ε₁ is negative for one polarisation and positive for another, and that is the widest of several such stretches. But to count as hyperbolic it has to be larger in size than ε₂ in both, and no such range is 0.05 eV wide. Within that stretch it comes nearest at 1.36 eV, where ε is 7.3 + 21i across c and −8.4 + 23i along c."]}, "run_times": {"this_property": ["r²SCAN single point with independent-particle optics (18 atoms, 200 k-points, 298 bands, k·p interpolation between the k-points): 6.7 min on 4 vCPUs (Intel Xeon)."]}}